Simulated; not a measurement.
{"formula": "Sr3CrN4", "space_group": "Pbca", "property": "Bader charges", "method": {"name": "r²SCAN, with Bader's analysis of the density", "program": "our DFT code", "known_error": "In our tests on over 100 crystals, our DFT code's and VASP's mean charges of an element differed by 0.01 e in the median, and by about 0.3 e at most, in perchlorates, where our DFT code's match a calculation with all the electrons."}, "notes": ["A Bader charge is not an oxidation state: in a salt it's usually smaller, and in an alloy it also counts how the atoms share the space.", "Our own script averages the atoms' charges, and gives any maximum of the density on a bond between two like atoms of a non-metal or metalloid to those atoms.", "The remaining notes are on the crystal's structure and ground state.", "The gap in r²SCAN is typically 20 to 30% too narrow, by our tests."], "values": {"mean_charges_e": {"Sr": 1.49, "Cr": 1.74, "N": -1.55}, "mean_basin_volumes_Å3": {"Sr": 18.2, "Cr": 7.7, "N": 18.5}}, "structure": {"cell": {"a": 9.559, "b": 11.228, "c": 10.17}, "sites": [["Sr", "8c", 0.0292, 0.1061, 0.1279], ["Sr", "8c", 0.1275, 0.6443, 0.0272], ["Sr", "8c", 0.1971, 0.114, 0.7188], ["Cr", "8c", 0.1957, 0.1117, 0.4016], ["N", "8c", 0.0694, 0.011, 0.3464], ["N", "8c", 0.1205, 0.221, 0.497], ["N", "8c", 0.1886, 0.5338, 0.5024], ["N", "8c", 0.2143, 0.6728, 0.2692]], "relaxed_in": "r²SCAN", "starting_structure": "a measured one from the Crystallography Open Database"}, "ground_state": {"method": "r²SCAN", "program": "our DFT code", "energy_above_hull_meV_per_atom": 0, "magnetic_order": "none"}, "run_times": {"this_property": ["Our DFT code, r²SCAN single point with Bader charges (64 atoms, 36 k-points): 45 s on 16 vCPUs (AMD EPYC)."]}}